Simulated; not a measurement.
{"material": "amorphous Bi₅₆Ta₄₄ oxide", "family": "optical oxide films and glasses", "design": {"base": "Bi", "second": "Ta", "second_percent": 44, "third": null, "third_percent": 0, "fourth": null, "fourth_percent": 0}, "nominal_atomic_percent": {"Bi": 19.05, "O": 65.99, "Ta": 14.97}, "method": "One cell of this glass, which learned potentials quenched from the melt and DFT then relaxed. One cell's values scatter about the glass's. Springs kept the hot anions from pairing. So fast a quench leaves more disorder than a real glass has, and the composition may really crystallise or unmix. VASP then calculated the cells in r²SCAN+rVV10 at one k-point, without spin. A cell counts as relaxed if no force is over 0.15 eV/Å. A learned potential proposes how the ions follow a strain or a field, and directions in which it slides are pinned. That can leave one cell's modulus a fifth too high. The moduli are Voigt's averages, an upper bound. Neighbours are counted within 1.32 times the cation's usual distance to its three nearest anions, and their means are over the cations. The mean bond length averages each kind of bond's median. The formation energy is from the elements' crystals and molecules, whose runs had their own cutoff and k-meshes, with no correction. The electrons' responses are plain r²SCAN's. The spectrum is of independent electrons on a finer mesh, with the empty bands raised by HSE06's shift. Tauc's line is fitted where α is 30,000 to 200,000 per cm, and no gap is given where it ends well below the cells' lowest transitions. The index is at 633 nm, from ε∞ in a finite field, with that spectrum's dispersion.", "check_against_measurements": {"summary": "Against measurements on dense films and bulk glasses of oxides and oxynitrides, this method's mean error, and its root-mean-square error in a change, were: density 1% low and 5% (45 cases); Young's modulus 18% low and 21% (29 cases); index 1% high and 3% (34 cases); dielectric constant κ 3% low and 37% (76 cases); Tauc gap 13% low and 23% (31 cases, and 1 with no value). Over amorphous materials of all sorts, they were 1% high and 2% for 50 bond lengths, and 1% high and 13% for 53 coordination numbers. No formation energy or thermal conductivity was compared.", "properties": {"density": {"bar": "met", "least_change_taken_as_resolved": "12%"}, "Young's modulus": {"bar": "missed, with an error in a change of 21% (23% among films), against a bar of 11% and 64% for predicting no change", "least_change_taken_as_resolved": "26%"}, "refractive index": {"bar": "missed, with an error in a change of 4.1% among films, against a bar of 3.5% and 19% for predicting no change", "least_change_taken_as_resolved": "7%"}, "dielectric constant κ": {"bar": "missed, with an error in a change of 37% (45% among films), against a bar of 15% and 90% for predicting no change", "least_change_taken_as_resolved": "57%"}, "Tauc gap": {"bar": "missed, with an error in a change of 23%, against a bar of 9% and 39% for predicting no change", "least_change_taken_as_resolved": "26%"}, "mean bond length": {"bar": "missed, with an error in a change of 2.7% among films, against a bar of 2% and 22% for predicting no change", "least_change_taken_as_resolved": "4%"}, "mean coordination number": {"bar": "missed, with an error in a change of 13% (15% among films), against a bar of 10% and 69% for predicting no change", "least_change_taken_as_resolved": "17%"}}}, "atoms_in_the_cell": {"Bi": 19, "O": 66, "Ta": 15}, "density_g_per_cm3": 8.417, "youngs_modulus_gpa": 63.481, "mean_coordination": 5.618, "mean_bond_length_angstrom": 2.147, "formation_energy_ev_per_atom": -2.24, "bulk_modulus_gpa": 56.073, "shear_modulus_gpa": 24.205, "hse06_gap_between_levels_at_gamma_ev": 3.766, "failures": ["It gave no response to a field. Its Born charges missed their sum rule by over 0.1 e an atom, as a stalled run's can, and it is left out."], "structure_from_the_learned_potential": {"cubic_cell_side_angstrom": 11.552, "positions_angstrom": {"Bi": [[6.826, 7.554, 2.269], [3.363, 0.465, 2.69], [7.075, 10.592, 5.168], [0.593, 2.627, 1.107], [5.915, 3.965, 4.627], [10.441, 2.175, 9.062], [4.891, 2.073, 7.562], [2.184, 0.616, 10.057], [5.381, 2.083, 11.189], [11.048, 0.459, 3.715], [3.693, 8.7, 3.597], [10.051, 5.901, 3.605], [8.057, 6.408, 10.822], [4.836, 9.534, 8.044], [11.4, 9.803, 10.955], [2.523, 3.915, 9.836], [8.699, 4.953, 7.148], [8.42, 10.851, 0.899], [0.477, 7.699, 7.608]], "O": [[7.607, 1.161, 4.783], [3.739, 4.27, 7.877], [3.173, 4.91, 5.165], [6.762, 9.191, 0.694], [8.006, 6.915, 6.128], [8.455, 0.322, 10.461], [6.497, 1.827, 9.163], [11.074, 8.12, 3.983], [11.473, 6.584, 1.764], [7.689, 9.624, 8.785], [10.357, 2.451, 3.86], [4.21, 7.437, 5.885], [5.589, 5.464, 6.455], [4.468, 10.241, 2.165], [6.488, 5.954, 4.003], [3.55, 7.126, 8.645], [10.208, 6.704, 10.82], [0.583, 4.487, 11.512], [3.986, 4.942, 2.585], [5.764, 11.414, 7.465], [4.123, 8.86, 10.991], [2.145, 7.04, 3.027], [3.883, 0.211, 0.173], [9.846, 2.898, 6.925], [10.163, 9.265, 8.161], [1.738, 3.756, 2.54], [6.448, 8.605, 6.866], [0.748, 11.551, 0.027], [7.325, 3.411, 6.184], [1.036, 6.739, 9.623], [4.74, 7.522, 1.982], [1.751, 9.362, 9.535], [11.116, 0.21, 8.598], [7.656, 11.0, 3.062], [6.19, 8.531, 4.177], [4.433, 4.191, 11.323], [7.798, 6.884, 8.792], [9.328, 4.583, 5.147], [1.388, 0.8, 4.482], [10.113, 6.875, 7.426], [8.652, 0.368, 7.672], [7.682, 3.158, 3.569], [10.05, 0.615, 5.57], [8.866, 1.391, 1.721], [3.712, 11.122, 4.612], [6.265, 5.92, 0.792], [10.261, 2.476, 11.336], [3.101, 9.818, 6.819], [9.576, 4.461, 1.8], [6.478, 0.266, 0.973], [1.638, 6.044, 6.961], [10.813, 9.493, 1.525], [6.921, 2.854, 1.177], [5.246, 1.519, 3.078], [2.901, 1.075, 7.052], [5.769, 10.861, 10.113], [0.37, 5.329, 4.305], [1.81, 9.716, 2.931], [3.85, 2.162, 9.409], [2.856, 6.372, 11.541], [2.298, 2.32, 11.456], [8.298, 4.318, 10.719], [1.171, 8.21, 0.232], [0.985, 2.432, 9.173], [8.85, 9.7, 6.109], [0.481, 10.544, 6.312]], "Ta": [[5.16, 10.267, 0.285], [6.128, 7.103, 5.582], [8.491, 8.273, 7.614], [2.103, 5.198, 3.629], [7.346, 0.009, 9.0], [2.695, 7.871, 10.179], [0.317, 6.326, 11.462], [8.781, 3.245, 0.71], [0.502, 8.402, 2.49], [10.311, 10.905, 7.098], [7.111, 1.415, 2.761], [2.313, 11.312, 5.938], [3.486, 5.839, 6.891], [9.015, 2.538, 5.226], [4.391, 5.667, 0.97]]}}, "structure_relaxed_by_dft": {"cubic_cell_side_angstrom": 11.516, "positions_angstrom": {"Bi": [[6.822, 7.547, 2.256], [3.321, 0.436, 2.651], [7.01, 10.554, 5.185], [0.589, 2.56, 1.094], [5.883, 3.941, 4.558], [10.34, 2.115, 9.058], [4.898, 2.135, 7.516], [2.133, 0.641, 9.931], [5.318, 2.081, 11.136], [11.01, 0.441, 3.702], [3.689, 8.661, 3.599], [9.983, 5.925, 3.645], [7.995, 6.393, 10.794], [4.864, 9.532, 8.057], [11.353, 9.797, 10.846], [2.5, 3.932, 9.829], [8.598, 4.906, 7.173], [8.448, 10.801, 0.904], [0.474, 7.64, 7.59]], "O": [[7.616, 1.127, 4.77], [3.829, 4.264, 7.893], [3.183, 4.877, 5.162], [6.769, 9.135, 0.631], [8.017, 6.917, 6.07], [8.465, 0.371, 10.421], [6.484, 1.858, 9.11], [11.055, 8.131, 4.004], [11.35, 6.598, 1.759], [7.687, 9.618, 8.761], [10.326, 2.453, 3.837], [4.204, 7.41, 5.884], [5.613, 5.431, 6.42], [4.471, 10.173, 2.145], [6.488, 5.943, 3.964], [3.539, 7.109, 8.613], [10.152, 6.625, 10.724], [0.643, 4.485, 0.004], [3.978, 4.897, 2.595], [5.823, 11.383, 7.378], [4.122, 8.858, 10.928], [2.107, 6.995, 2.998], [3.88, 0.218, 0.18], [9.802, 2.916, 6.961], [10.157, 9.207, 8.153], [1.722, 3.682, 2.589], [6.447, 8.583, 6.839], [0.705, 0.056, 11.511], [7.271, 3.344, 6.16], [1.033, 6.713, 9.596], [4.722, 7.491, 1.954], [1.699, 9.341, 9.508], [11.123, 0.15, 8.611], [7.681, 10.94, 3.04], [6.132, 8.516, 4.157], [4.409, 4.197, 11.257], [7.701, 6.873, 8.751], [9.273, 4.557, 5.16], [1.429, 0.791, 4.426], [10.046, 6.815, 7.46], [8.676, 0.404, 7.665], [7.68, 3.124, 3.554], [10.059, 0.652, 5.589], [8.849, 1.388, 1.698], [3.728, 11.034, 4.588], [6.268, 5.87, 0.811], [10.239, 2.56, 11.332], [3.098, 9.797, 6.831], [9.446, 4.558, 1.799], [6.466, 0.242, 0.962], [1.644, 5.942, 6.988], [10.761, 9.491, 1.52], [6.872, 2.828, 1.205], [5.229, 1.492, 3.083], [2.908, 1.093, 7.006], [5.746, 10.86, 10.04], [0.355, 5.318, 4.323], [1.815, 9.714, 2.886], [3.83, 2.141, 9.371], [2.865, 6.371, 11.501], [2.315, 2.316, 11.404], [8.193, 4.281, 10.675], [1.155, 8.188, 0.232], [0.95, 2.432, 9.138], [8.832, 9.68, 6.105], [0.487, 10.501, 6.261]], "Ta": [[5.169, 10.256, 0.293], [6.129, 7.073, 5.561], [8.476, 8.235, 7.596], [2.085, 5.155, 3.636], [7.335, 0.037, 8.972], [2.688, 7.857, 10.16], [0.288, 6.311, 11.433], [8.716, 3.276, 0.734], [0.488, 8.397, 2.476], [10.29, 10.858, 7.078], [7.093, 1.381, 2.751], [2.326, 11.27, 5.912], [3.494, 5.819, 6.892], [9.0, 2.519, 5.225], [4.385, 5.654, 0.989]]}}, "run_times": ["melt and quench on the learned potential PET-MAD-S 1.6 (with VASP's single points, to correct its pressure), 6 runs (100 atoms): 6,060 to 10,302 s each on 4 vCPUs (AMD EPYC).", "r²SCAN+rVV10 relaxation in VASP, 6 runs (100 atoms): 539 to 1,971 s each on 16 vCPUs (AMD EPYC, Intel Xeon).", "r²SCAN response to a field in VASP, 3 runs (100 atoms): 2,204 to 5,669 s each on 16 vCPUs (AMD EPYC).", "r²SCAN response to a field in VASP (again, by damped steps, as the Born charges had missed their sum rule), 2 runs (100 atoms): 3,600 to 5,499 s each on 16 vCPUs (AMD EPYC).", "r²SCAN+rVV10 force constants in VASP (100 atoms): 982 s on 16 vCPUs (AMD EPYC).", "r²SCAN+rVV10 elastic constants in VASP, 6 runs (100 atoms): 916 to 1,858 s each on 16 vCPUs (AMD EPYC).", "HSE06 levels in VASP, 4 runs (100 atoms): 256 to 411 s each on 16 vCPUs (AMD EPYC, Intel Xeon).", "r²SCAN optical spectrum in VASP, 4 runs (100 atoms): 617 to 999 s each on 16 vCPUs (AMD EPYC, Intel Xeon).", "r²SCAN response to a field in VASP, with no result: 7,235 s on 16 vCPUs (AMD EPYC).", "r²SCAN response to a field in VASP (again, by damped steps, as the Born charges had missed their sum rule), with no result: 3,715 s on 16 vCPUs (AMD EPYC)."]}